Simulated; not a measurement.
{"formula": "Cr2Ti5O13", "space_group": "P-1", "property": "magnetic ground state among collinear orders", "method": {"name": "r²SCAN+U (U = 1 eV on Cr and 1.4 eV on Ti)", "program": "dft", "known_error": "On oxides and halides with a U in our tests, it told rightly whether a magnet has a net moment or is an antiferromagnet in 158 of 184, missed measured ordered moments by 0.3 μB on average, and gave an order to 10 of 11 that really have none. Its competing phases and elements may have used any of our builds. Put on one zero, their energies agreed within 0.13 meV per atom in nine of ten, but about one magnetic run in fifty ended in another state."}, "notes": ["The moments are spins alone, and a site's is that within a sphere whose radius is about 0.4 of its atom's shortest bond.", "A label such as Cr1 counts that element's sites, in the structure's order.", "In our tests on oxides, the gap in r²SCAN with a U missed measured ones by 0.5 eV on average, and was about as often too wide as too narrow."], "caution": "Some of these results are doubtful; see the notes after them.", "structure": {"cell": {"a": 5.464, "b": 7.159, "c": 11.238, "alpha": 96.2, "beta": 90.47, "gamma": 108.61}, "sites": [["Cr", "2i", 0.1856, 0.2055, 0.5483], ["Cr", "2i", 0.1966, 0.7038, 0.5459], ["Ti", "1a", 0, 0, 0], ["Ti", "1c", 0, 0.5, 0], ["Ti", "2i", 0.2165, 0.0039, 0.2956], ["Ti", "2i", 0.2308, 0.5131, 0.306], ["Ti", "2i", 0.3833, 0.74, 0.8457], ["Ti", "2i", 0.3902, 0.2389, 0.8497], ["O", "2i", 0.0297, 0.5741, 0.8351], ["O", "2i", 0.0536, 0.4323, 0.5948], ["O", "2i", 0.1122, 0.2657, 0.9499], ["O", "2i", 0.1259, 0.2614, 0.3757], ["O", "2i", 0.1486, 0.1332, 0.7106], ["O", "2i", 0.2028, 0.9491, 0.4687], ["O", "2i", 0.2447, 0.0961, 0.141], ["O", "2i", 0.2814, 0.9739, 0.9012], ["O", "2i", 0.3213, 0.7847, 0.2462], ["O", "2i", 0.3594, 0.6661, 0.0104], ["O", "2i", 0.4252, 0.8127, 0.6865], ["O", "2i", 0.4486, 0.6495, 0.4402], ["O", "2i", 0.4989, 0.5027, 0.7953]], "relaxed_in": "r²SCAN+U (U = 1 eV on Cr and 1.4 eV on Ti)", "starting_structure": "a calculated one from the Open Quantum Materials Database"}, "values": {"magnetic_order": "antiferromagnetic", "kind_of_order_is_decided_in_this_method": true, "net_moment_μB_per_formula_unit": 0.0, "site_moments_μB": {"Cr1": [2.37, -2.37], "Cr2": [2.36, -2.36]}, "list_of_orders": [{"order": "the ground state's order (spins opposed in all of the Cr1–Cr2 pairs at 2.67 Å, all of the Cr1–Cr1 pairs at 3.08 Å, all of the Cr2–Cr2 pairs at 3.08 Å and all of the Cr1–Cr2 pairs at 10.39 Å)", "energy_meV_per_magnetic_atom": -21}, {"order": "spins opposed in all of the Cr1–Cr2 pairs at 2.67 Å, all of the Cr1–Cr1 pairs at 3.08 Å, all of the Cr2–Cr2 pairs at 3.08 Å and none of the Cr1–Cr2 pairs at 10.39 Å", "energy_meV_per_magnetic_atom": -21}, {"order": "spins opposed in all of the Cr1–Cr2 pairs at 2.67 Å, none of the Cr1–Cr1 pairs at 3.08 Å, all of the Cr2–Cr2 pairs at 3.08 Å and all of the Cr1–Cr2 pairs at 10.39 Å", "energy_meV_per_magnetic_atom": -19.9}, {"order": "parallel spins", "energy_meV_per_magnetic_atom": 0}]}, "ground_state": {"method": "r²SCAN+U", "program": "dft", "energy_above_hull_meV_per_atom": 28}, "notes_on_the_results": {"notes": ["By their coarse meshes of k-points, the list's energies can be several meV off.", "Spins are opposed in all of the Cr1–Cr2 pairs at 2.62 Å and in all of the Cr1–Cr1 pairs at 3.07 Å. The spins form (100) layers 2.0 to 3.2 Å apart, two up and two down.", "This is the lowest state found from 35 collinear starts. The list's distances and energies, per Cr, are from rougher runs with fewer k-points, on the structure relaxed from parallel spins. With the two compared states relaxed and with the full k-points, this state lies 28 meV per Cr below parallel spins. The list leaves out further states, from −19.9 up."]}}